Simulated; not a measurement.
{"formula": "Ba3BiIr2O9", "space_group": "C2/c", "property": "electric field gradients and quadrupole couplings", "method": {"name": "r²SCAN", "program": "dft", "known_error": "These runs use the DFT code's usual PAW data, as the ground state did."}, "notes": ["Spin–orbit coupling is left out, which can move the gradients at and beside Bi and Ir. In our tests it moved some heavy elements' by next to nothing, and Bi's in Bi₂Se₃ by over half.", "The gradients are those of the magnetic state, whose order, uneven filling of the orbitals or slight distortion can give a site a gradient or an asymmetry that the structure's symmetry forbids. Where it makes a site's atoms differ, the largest is given. An NQR line leaves out the hyperfine field of that order, which would split it.", "The remaining notes are on the crystal's structure and ground state.", "r²SCAN can choose the wrong magnetic order, or give one to a crystal that really has none."], "caution": "The crystal's structure or ground state is in some doubt; see the notes after the results.", "structure": {"cell": {"a": 5.988, "b": 10.214, "c": 14.777, "beta": 92.25}, "sites": [["Ba", "4e", 0, 0.0056, 0.25], ["Ba", "8f", 0.0077, 0.3338, 0.5931], ["Bi", "4a", 0, 0, 0], ["Ir", "8f", 0.0158, 0.3354, 0.1665], ["O", "4e", 0, 0.4931, 0.25], ["O", "8f", 0.0384, 0.1735, 0.0955], ["O", "8f", 0.1948, 0.4039, 0.4277], ["O", "8f", 0.232, 0.0928, 0.9], ["O", "8f", 0.2422, 0.2676, 0.2619]], "relaxed_in": "r²SCAN", "starting_structure": "a measured one from the Crystallography Open Database"}, "values": {"sites": {"Ba1": {"Vzz_1e21_V_per_m2": 9.45, "asymmetry": 0.1, "isotope": "137Ba", "quadrupole_coupling_size_MHz": 53.9, "highest_NQR_line_MHz": 27.0}, "Ba2": {"Vzz_1e21_V_per_m2": 4.28, "asymmetry": 0.65, "isotope": "137Ba", "quadrupole_coupling_size_MHz": 24.4, "highest_NQR_line_MHz": 13.0}, "Bi": {"Vzz_1e21_V_per_m2": 2.2, "asymmetry": 0.23, "Vzz_axis": "at 56° to its shortest bond (to O)", "isotope": "209Bi", "quadrupole_coupling_size_MHz": 22.4, "highest_NQR_line_MHz": 3.72}, "Ir": {"Vzz_1e21_V_per_m2": 30.7, "asymmetry": 0.64, "isotope": "191Ir", "quadrupole_coupling_size_MHz": 606, "highest_NQR_line_MHz": 323}, "O1": {"Vzz_1e21_V_per_m2": -6.77, "asymmetry": 0.18, "isotope": "17O", "quadrupole_coupling_size_MHz": 4.19, "highest_NQR_line_MHz": 1.25}, "O2": {"Vzz_1e21_V_per_m2": 10.5, "asymmetry": 0.02, "isotope": "17O", "quadrupole_coupling_size_MHz": 6.51, "highest_NQR_line_MHz": 1.95}, "O3": {"Vzz_1e21_V_per_m2": 10.5, "asymmetry": 0.28, "isotope": "17O", "quadrupole_coupling_size_MHz": 6.49, "highest_NQR_line_MHz": 1.92}, "O4": {"Vzz_1e21_V_per_m2": 10.5, "asymmetry": 0.17, "isotope": "17O", "quadrupole_coupling_size_MHz": 6.52, "highest_NQR_line_MHz": 1.95}, "O5": {"Vzz_1e21_V_per_m2": -10.2, "asymmetry": 0.04, "isotope": "17O", "quadrupole_coupling_size_MHz": 6.34, "highest_NQR_line_MHz": 1.9}}}, "ground_state": {"method": "r²SCAN", "program": "dft", "energy_above_hull_meV_per_atom": 7, "magnetic_order": "antiferromagnetic"}, "notes_on_the_results": {"notes": ["The gradients are for atoms at rest. Vzz is the tensor's principal value of largest size. A coupling is the size of eQVzz/h, for the isotope's tabulated quadrupole moment Q (Stone, IAEA, INDC(NDS)-0833, 2021, and for Bi arXiv:2503.19488). A site's number counts its element's sites in the structure's order.", "By Löwdin's projections in the DFT code, Bi's p orbital along the axis of Vzz holds 0.51 electrons, and the two across it 0.52 each on average. These counts move charge from anions to cations, so they compare only between sites with like neighbours, and to about 0.03 electron. In our tests an imbalance of under 0.2 electron followed the gradient poorly.", "The gradient at Ir is less sure than the known error says.", "The remaining notes are on the crystal's structure and ground state.", "In r²SCAN, a gap as narrow as this crystal's is often half the real one, or less."]}, "run_times": {"this_property": ["r²SCAN single point with electric field gradients (30 atoms, 96 k-points, spin-polarised): 94 s on 16 vCPUs (Intel Xeon).", "r²SCAN single point (30 atoms, 96 k-points, spin-polarised): 2.0 min on 16 vCPUs (AMD EPYC).", "Together these used 58 vCPU-minutes."]}}